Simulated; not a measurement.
{"formula": "ErTaO4", "space_group": "P2/c", "property": "band gap", "method": {"name": "HSE06, without phonons or spin–orbit coupling, but for the values that name the coupling", "program": "our DFT code"}, "notes": ["HSE06's band edges were sought on its k-mesh, at points where the ground state's bands lie at or near their edges, and where its own levels pointed to a narrower gap. So a place that symmetry doesn't fix is usually taken from those bands, and is only rough.", "Real 4f levels can lie within the gap, and absorb light below it.", "Coordinates of k are in the reciprocal axes of the conventional cell.", "The remaining notes are on the crystal's structure and ground state.", "Er is calculated as trivalent, with its 4f electrons held in the core, so their moment and levels are left out. Its PAW file is pslibrary's, regenerated with an added f projector that was set by agreement with VASP.", "The ground state's values with spin–orbit coupling are our DFT code's without it, plus the changes that VASP finds in r²SCAN, since our DFT code can't add it with our PAW files that hold 4f electrons in the core."], "values": {"band_gap_eV": 5.71, "gap_type": "indirect", "valence_top_at": "Γ", "conduction_bottom_at": "near k = (0.34, 0.5, 0.35)", "least_direct_gap_eV": 6.13, "least_direct_gap_at": "near k = (0, 0.07, 0)", "band_gap_with_spin_orbit_eV": 5.65, "least_direct_gap_with_spin_orbit_eV": 6.05}, "structure": {"cell": {"a": 5.077, "b": 5.405, "c": 5.265, "beta": 96.34}, "sites": [["Er", "2e", 0, 0.2344, 0.25], ["Ta", "2f", 0.5, 0.6978, 0.25], ["O", "4g", 0.2495, 0.0802, 0.596], ["O", "4g", 0.2655, 0.4375, 0.9913]], "relaxed_in": "r²SCAN", "starting_structure": "a calculated one from the Materials Project"}, "ground_state": {"method": "r²SCAN", "program": "our DFT code", "energy_above_hull_meV_per_atom": 0, "band_gap_eV": 4.59, "band_gap_with_spin_orbit_eV": 4.53, "magnetic_order_without_4f_moments": "none"}, "notes_on_the_results": {"notes": ["The gap with spin–orbit coupling is HSE06's, less the 0.06 eV that the coupling takes from the gap in VASP's r²SCAN on this structure. That is only an estimate. The least direct gap with it is estimated in the same way. The coupling can't be added in our DFT code, since our PAW files with 4f electrons in the core are only scalar-relativistic."], "on_the_method": {"known_error": "In our tests on 35 oxides of early transition metals to which it gave over 4 eV, HSE06's gap was always wider than the measured one, mostly an edge of absorption, by 1.0 eV on average."}}, "run_times": {"this_property": ["Our DFT code, HSE06 single point with band energies (12 atoms, 40 k-points, bands at 8 k-points): 71 s on 16 vCPUs (AMD EPYC)."]}}